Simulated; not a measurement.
{"formula": "Mn3Cr4CmO12", "space_group": "Im-3", "property": "refractive index and optical absorption", "method": {"name": "r²SCAN+U by independent particles, moved to HSE06's gap, without excitons, local fields, phonons or spin–orbit coupling", "program": "dft", "known_error": "We have no test on magnets, and in our tests on 54 other crystals with direct gaps over 1.2 eV, it missed the refractive index measured below the gap by 3% on average."}, "notes": ["The onsets share the error of HSE06's gap. We have no test on such magnets, and in our tests on four magnetic dioxides of actinides HSE06 missed the measured gap by 0.3 eV on average.", "The remaining notes are on the crystal's structure and ground state.", "Nearly all the compounds of Cm from which the hull is built are copies of like elements' compounds, so a missing competing phase is likelier than usual.", "In our tests on oxides, the gap in r²SCAN with a U missed measured ones by 0.5 eV on average, and was about as often too wide as too narrow.", "r²SCAN+U can choose the wrong magnetic order, or give one to a crystal that really has none."], "caution": "Some of these results are doubtful; see the notes after them.", "structure": {"cell": {"a": 7.4}, "sites": [["Mn", "6b", 0, 0.5, 0.5], ["Cr", "8c", 0.25, 0.25, 0.25], ["Cm", "2a", 0, 0, 0], ["O", "24g", 0, 0.1754, 0.3073]], "relaxed_in": "r²SCAN+U (U = 1.7 eV on Mn and 1 eV on Cr)", "starting_structure": "a guess, made by putting other elements into another crystal's structure, with its cell estimated from like compounds, by learned potentials and a fit to DFT's volumes"}, "values": {"refractive_index_at_long_wavelengths": 2.3, "electronic_permittivity": 5.29, "refractive_index_at_589_nm": 2.39, "abbe_number": 18, "onset_of_direct_absorption_at_1_per_μm_eV": 3.31, "onset_above_band_gap_eV": 0.17, "onset_of_direct_absorption_at_10_per_μm_eV": 3.7, "direct_absorption_at_589_nm_per_μm": 0, "efficiency_of_an_ideal_solar_cell_0.5_μm_thick_by_direct_absorption_percent": 2.2}, "ground_state": {"method": "r²SCAN+U", "program": "dft", "energy_above_hull_meV_per_atom": 2, "magnetic_order": "ferrimagnetic"}, "notes_on_the_results": {"notes": ["Every transition is moved up by 1.58 eV, which makes the least direct gap 3.13 eV, as in HSE06. That is also its band gap.", "The transition across r²SCAN+U's least direct gap, at Γ, is forbidden or nearly so: its Kane energy 2|p|²/m is under 0.01 eV. The first transition at that point whose mean Kane energy is 1 eV or more lies 2.07 eV higher.", "Up to 10 eV, the mean ε₂, smoothed by 0.1 eV, has peaks of 3.5 at 4.1 eV, 6.3 at 7.0 eV and 5.9 at 9.8 eV.", "Sunlight (AM1.5G) offers 1.2 mA/cm² above the band gap of 3.13 eV, of which a film 500 nm thick on a mirror, with no reflection at its front, absorbs 0.9. With only the radiative loss of a perfect absorber with that gap, a film's efficiency would be 2.2%. That is as uncertain as the absorption near the edge.", "The shift exceeds the gap that it corrects, so the strength of the absorption near the edge is uncertain. Where that absorption is strong, the index is uncertain too, even at long wavelengths. In a magnet one shift for all transitions is crude, and those within an ion's own shell, which colour many such crystals, are missing. If p, d or f levels of Cm form a band edge, spin–orbit coupling mixes them, which can brighten a weak or forbidden transition, though not one that parity forbids. r²SCAN+U misplaces the f levels of Cm, so the transitions from or to them are unreliable."]}, "run_times": {"this_property": ["HSE06 single point (20 atoms, 32 k-points, spin-polarised): 38 s on 16 vCPUs (AMD EPYC).", "r²SCAN+U single point with independent-particle optics, 2 runs (20 atoms, 6×6×6 k-mesh, spin-polarised): 80 s (1 k-point for the optics, 74 empty bands) and 16 min (97 empty bands, k·p interpolation between the k-points) on 4 vCPUs (Intel Xeon).", "Together these used 80 vCPU-minutes."]}}